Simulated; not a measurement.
{"formula": "Pd2CuP", "space_group": "Pnma", "property": "orbital make-up of the electronic states", "method": {"name": "r²SCAN, with Löwdin's projections of the states", "program": "our DFT code", "known_error": "In our tests on 61 crystals, our DFT code and VASP agreed within 0.05 eV on a centre and 1 point on a share nine times in ten, but another choice of orbitals often changes a share by 10 to 60% of itself, and typically moves a centre by 0.1 eV, or by 0.3 for an early metal's d and 0.7 for a metal's p."}, "notes": ["Our DFT code projects the states on free atoms' orbitals, made orthogonal by Löwdin's method, and our own script averages over energy, so counts and shares are approximate.", "A shell's centre is the mean energy of the middle 80% of its filled states, over all its element's atoms, and its marks are the means around their 10% and 90% points. Its count includes its share of the bonds, so a formally empty shell has one too.", "Energies are from the Fermi level, and states are counted down to −12 eV, or −17 for P 3p. A shell may have gaps between its marks, so its centre is a mean and needn't be a level. Weight in a distant band can pull a mark far out, and the centre too.", "Densities of states are of both spins, and are converged to about 5%, except beside narrow peaks and in dips. Those at the Fermi level are averaged over about 0.1 eV, so beside a steep edge they take in its tail.", "The rest of the states lies in shells that aren't named, such as most elements' outer s, or in no orbital, as between the atoms. Most metals' empty p shells aren't projected on, so their neighbours' counts and shares take in part of that weight."], "values": {"filled_shells": {"Pd 4d": {"electrons_per_atom": 9.2, "centre_eV": -3.61, "lower_mark_eV": -5.9, "upper_mark_eV": -1.7}, "Cu 3d": {"electrons_per_atom": 9.7, "centre_eV": -3.03, "lower_mark_eV": -4.6, "upper_mark_eV": -1.9}, "P 3p": {"electrons_per_atom": 3.7, "centre_eV": -5.45, "lower_mark_eV": -7.5, "upper_mark_eV": -1.0}}, "states_at_the_fermi_level_per_eV_per_atom": 0.36, "mean_states_per_eV_per_atom_in_ranges_from_the_fermi_level": {"−1.5 to 0 eV": 0.41, "−0.3 to 0 eV": 0.36, "0 to 0.3 eV": 0.36, "0 to 1.5 eV": 0.35}, "shares_at_the_fermi_level_percent": {"Pd 4d": 36, "P 3p": 30, "Cu 3d": 9, "the rest": 24}, "states_at_the_fermi_level_per_eV_per_atom_of_its_element": {"Pd 4d": 0.26, "Cu 3d": 0.13, "P 3p": 0.44}}, "structure": {"cell": {"a": 6.05, "b": 7.184, "c": 5.154}, "sites": [["Pd", "8d", 0.1633, 0.0557, 0.1803], ["Cu", "4c", 0.001, 0.25, 0.591], ["P", "4c", 0.3726, 0.25, 0.4835]], "relaxed_in": "r²SCAN", "starting_structure": "a calculated one from the Alexandria database"}, "ground_state": {"method": "r²SCAN", "program": "our DFT code", "energy_above_hull_meV_per_atom": 28, "magnetic_order": "none"}, "notes_on_the_results": {"notes": ["Within 1.5 eV of the Fermi level the density of states, per eV and atom and averaged over about 0.1 eV, is highest (0.71) at the lower end of that range. Within 1.5 eV of the Fermi level it is lowest (0.19) at the upper end of that range."]}, "run_times": {"this_property": ["Our DFT code, r²SCAN single point with density of states (16 atoms, 210 k-points, 1,287-point k-mesh for the density of states): 94 s on 16 vCPUs (Intel Xeon)."]}}